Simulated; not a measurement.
{"formula": "Sc3SiN", "space_group": "Pm-3m", "property": "orbital make-up of the electronic states", "method": {"name": "r²SCAN, with Löwdin's projections of the states", "program": "our DFT code", "known_error": "In our tests on 61 crystals, our DFT code and VASP agreed within 0.05 eV on a centre and 1 point on a share nine times in ten, but another choice of orbitals often changes a share by 10 to 60% of itself, and typically moves a centre by 0.1 eV, or by 0.3 for an early metal's d and 0.7 for a metal's p."}, "notes": ["Our DFT code projects the states on free atoms' orbitals, made orthogonal by Löwdin's method, and our own script averages over energy, so counts and shares are approximate.", "A shell's centre is the mean energy of the middle 80% of its filled states, over all its element's atoms, and its marks are the means around their 10% and 90% points. Its count includes its share of the bonds, so a formally empty shell has one too.", "What a shell has below the lowest energy that is counted, as in the 2s bands of N, O and F, is left out, so its count can be short.", "Energies are from the Fermi level, and states are counted down to −12 eV. A shell may have gaps between its marks, so its centre is a mean and needn't be a level. Weight in a distant band can pull a mark far out, and the centre too.", "Densities of states are of both spins, and are converged to about 5%, except beside narrow peaks and in dips. Those at the Fermi level are averaged over about 0.1 eV, so beside a steep edge they take in its tail.", "The rest of the states lies in shells that aren't named, such as most elements' outer s, or in no orbital, as between the atoms. Most metals' empty p shells aren't projected on, so their neighbours' counts and shares take in part of that weight.", "The d shell of Sc is wide enough to take in part of the neighbours' states, so its weight in the filled states and at the Fermi level can be too high."], "structure": {"cell": {"a": 4.331}, "sites": [["Sc", "3c", 0, 0.5, 0.5], ["Si", "1a", 0, 0, 0], ["N", "1b", 0.5, 0.5, 0.5]], "relaxed_in": "r²SCAN", "starting_structure": "a calculated one from the Alexandria database"}, "values": {"filled_shells": {"Sc 3d": {"electrons_per_atom": 1.8, "centre_eV": -2.69, "lower_mark_eV": -6.1, "upper_mark_eV": -0.2}, "Si 3p": {"electrons_per_atom": 3.4, "centre_eV": -3.04, "lower_mark_eV": -4.5, "upper_mark_eV": -2.3}, "N 2p": {"electrons_per_atom": 4.2, "centre_eV": -4.9, "lower_mark_eV": -6.0, "upper_mark_eV": -3.8}}, "states_at_the_fermi_level_per_eV_per_atom": 0.54, "mean_states_per_eV_per_atom_in_ranges_from_the_fermi_level": {"−1.5 to 0 eV": 0.27, "−0.3 to 0 eV": 0.53, "0 to 0.3 eV": 0.6, "0 to 1.5 eV": 0.99}, "shares_at_the_fermi_level_percent": {"Sc 3d": 87, "Si 3p": 5, "N 2p": 2, "the rest": 7}, "states_at_the_fermi_level_per_eV_per_atom_of_its_element": {"Sc 3d": 0.78, "Si 3p": 0.13, "N 2p": 0.048}}, "ground_state": {"method": "r²SCAN", "program": "our DFT code", "energy_above_hull_meV_per_atom": 81, "magnetic_order": "none"}, "notes_on_the_results": {"notes": ["Within 1.5 eV of the Fermi level the density of states, per eV and atom and averaged over about 0.1 eV, is highest (1.94) at +1.10 eV. It stays above half of that from +0.68 to +1.23 eV. Within 1.5 eV of the Fermi level it is lowest (0.015) at the lower end of that range."]}, "run_times": {"this_property": ["Our DFT code, r²SCAN single point with density of states (5 atoms, 8×8×8 k-mesh, 15×15×15 k-mesh for the density of states): 9 s on 4 vCPUs (AMD EPYC)."]}}